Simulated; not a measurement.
{"formula": "Ga2SeS2", "space_group": "Imm2", "property": "Seebeck coefficient against doping and temperature", "of": {"carriers": "electrons"}, "method": {"name": "Boltzmann equation at a constant relaxation time, on HSE06's bands with spin–orbit coupling, as our own script fitted them to its levels and r²SCAN's", "program": "The DFT code and BoltzTraP2 26.3.1", "known_error": "In our only tests with gaps over 1 eV in r²SCAN, on three oxides and TiCoSb, whose gaps reach 2.2 eV, it fell short of all 14 measured coefficients, typically by a third."}, "notes": ["BoltzTraP2 interpolated the bands from 273 k-points that symmetry leaves distinct, and misses further points near the edges by about 1 meV.", "Each mass is that of one parabolic band with as many electrons and the same conductivity or Seebeck coefficient.", "The values without an axis are for grains of all orientations side by side.", "While one sign of carrier conducts, the coefficient depends on how the relaxation time changes with energy, and not on its length. The second set of values has scattering in proportion to the density of states, which in doped crystals missed measurements by more, nearly always falling short, and sometimes had the wrong sign.", "Doping only moves the Fermi level in the static crystal's bands, which is crude at 10²¹ per cm³. Phonon drag and polarons are left out, and whether the crystal can be so doped or so heated isn't calculated.", "The remaining notes are on the crystal's structure and ground state.", "The gap in r²SCAN is typically 20 to 30% too narrow, by our tests."], "caution": "Some of these results are doubtful; see the notes after them.", "structure": {"cell": {"a": 3.703, "b": 11.458, "c": 5.411}, "sites": [["Ga", "4d", 0, 0.1619, 0], ["Se", "2a", 0, 0, 0.2591], ["S", "4d", 0, 0.3308, 0.2391]], "relaxed_in": "r²SCAN", "starting_structure": "a calculated one, made by putting other elements into a structure from the Materials Project or the Crystallography Open Database and relaxing it with the learned potential PET-OMat"}, "values": {"net_doping_per_cm3": [1e+18, 1e+19, 1e+20, 1e+21], "seebeck_coefficient_microvolt_per_K": {"300 K": [-309, -133, -47, null], "600 K": [-406, -219, -103, null], "900 K": [-486, -295, -158, null]}, "seebeck_coefficient_with_scattering_by_density_of_states_microvolt_per_K": {"300 K": [-257, -92, 9, null], "600 K": [-344, -157, -11, null], "900 K": [-397, -205, -42, null]}, "seebeck_coefficient_by_axis_microvolt_per_K": {"a": {"300 K": [-310, -135, -52, null], "600 K": [-411, -224, -116, null], "900 K": [-500, -311, -179, null]}, "b": {"300 K": [-307, -131, -41, null], "600 K": [-400, -211, -87, null], "900 K": [-469, -277, -132, null]}, "c": {"300 K": [-308, -133, -44, null], "600 K": [-404, -216, -95, null], "900 K": [-478, -287, -144, null]}}, "conductivity_over_relaxation_time_1e18_per_ohm_m_s": {"300 K": [0.12, 1.1, 9.1, null], "600 K": [0.11, 1.1, 8.8, null], "900 K": [0.098, 0.96, 8.2, null]}, "conductivity_over_relaxation_time_by_axis_1e18_per_ohm_m_s": {"a": {"300 K": [0.14, 1.4, 12, null], "600 K": [0.14, 1.3, 12, null], "900 K": [0.13, 1.3, 12, null]}, "b": {"300 K": [0.083, 0.8, 5.9, null], "600 K": [0.075, 0.73, 5.5, null], "900 K": [0.065, 0.63, 4.9, null]}, "c": {"300 K": [0.12, 1.2, 9.3, null], "600 K": [0.11, 1.1, 8.8, null], "900 K": [0.099, 0.97, 7.9, null]}}, "undoped_seebeck_coefficient_microvolt_per_K": {"900 K": -463}, "undoped_seebeck_coefficient_with_scattering_by_density_of_states_microvolt_per_K": {"900 K": -903}, "undoped_seebeck_coefficient_by_axis_microvolt_per_K": {"a": {"900 K": -117}, "b": {"900 K": -878}, "c": {"900 K": -903}}, "undoped_conductivity_over_relaxation_time_1e18_per_ohm_m_s": {"900 K": 0.00021}, "undoped_conductivity_over_relaxation_time_by_axis_1e18_per_ohm_m_s": {"a": {"900 K": 0.00035}, "b": {"900 K": 0.00011}, "c": {"900 K": 0.00017}}, "undoped_carriers_of_each_sign_per_cm3": {"900 K": 1600000000000000.0}, "fermi_level_above_the_conduction_band_bottom_eV": {"300 K": [-0.03, 0.06, 0.28, null], "600 K": [-0.11, 0.02, 0.25, null], "900 K": [-0.23, -0.04, 0.21, null]}, "conductivity_mass_in_electron_masses": {"300 K": [0.24, 0.25, 0.31, null], "600 K": [0.26, 0.27, 0.32, null], "900 K": [0.29, 0.29, 0.34, null]}, "seebeck_mass_in_electron_masses": {"300 K": [0.24, 0.24, 0.34, null], "600 K": [0.25, 0.26, 0.4, null], "900 K": [0.31, 0.33, 0.47, null]}, "highest_power_factor_over_relaxation_time_1e10_W_per_m_K2_s": {"300 K": 6.1, "600 K": 20, "900 K": 37}, "doping_at_that_power_factor_per_cm3": {"300 K": 5e+20, "600 K": 5e+20, "900 K": 6e+20}, "seebeck_coefficient_at_that_power_factor_microvolt_per_K": {"300 K": -41, "600 K": -74, "900 K": -97}, "with_a_coefficient_of_at_least_100_microvolt_per_K": {"highest_power_factor_over_relaxation_time_1e10_W_per_m_K2_s": {"300 K": 2.0, "600 K": 11, "900 K": 37}, "doping_at_that_power_factor_per_cm3": {"300 K": 1e+19, "600 K": 1e+20, "900 K": 6e+20}, "seebeck_coefficient_at_that_power_factor_microvolt_per_K": {"300 K": -133, "600 K": -100, "900 K": -100}}, "gap_of_these_bands_eV": 1.66}, "ground_state": {"method": "r²SCAN", "program": "dft", "energy_above_hull_meV_per_atom": 15, "magnetic_order": "none"}, "notes_on_the_results": {"notes": ["The bands are r²SCAN's, corrected by a fit to HSE06's own levels at 62 k-points. Near the edges the fit misses a point that is left out of it by about 1 meV, on average.", "The bands have a gap of 1.66 eV, against a gap of 1.12 eV in r²SCAN with spin–orbit coupling.", "Within 0.3 eV of their bottom, the conduction bands have minima at Γ (one valley).", "The undoped values hang on the gap, and the coefficient above all on the assumption that electrons and holes have the same relaxation time. At 900 K they hold only for a perfect crystal, since a real one's defects can outnumber so few carriers. At 900 K the coefficient can be tens of μV/K off, since the sums count no state over 18 kT from the Fermi level. At 300 and 600 K the gap is too wide for the sums to give them.", "A null Seebeck coefficient at one doping is where the Fermi level would lie over 0.5 eV beyond the gap, which wasn't calculated.", "The highest power factor is sought among the dopings of 10¹⁷ to 10²¹ per cm³ that give the coefficient the carriers' own sign, and leave the Fermi level within 0.5 eV of the gap. At 300, 600 and 900 K its coefficient is under 100 μV/K in size, so the carriers' own conduction of heat would leave a poor thermoelectric.", "The remaining notes are on the crystal's structure and ground state.", "The crystal lies 15 meV per atom above another structure of this formula, one built by analogy with a form of Ga₂TeS₂, in space group I4_1md."]}, "run_times": {"this_property": ["r²SCAN+SOC single point with band energies, 3 runs (5 atoms, 72 k-points): from 9 s (bands at 65 k-points) to 26 s (bands at 114 k-points) on 16 vCPUs (Intel Xeon), summing to 54 s.", "r²SCAN+SOC single point with band energies, 3 runs (5 atoms, 72 k-points): from 20 s (bands at 4 k-points) to 29 s (bands at 21 k-points) on 4 vCPUs (Intel Xeon), summing to 76 s.", "Gaussian-process model of a hybrid's correction to the bands, 3 runs: 1 to 2 s each on 4 vCPUs, summing to 5 s.", "HSE06+SOC single point with band energies, 2 runs (5 atoms, 72 k-points, light settings): 55 s (bands at 23 k-points) and 99 s (bands at 18 k-points) on 16 vCPUs.", "BoltzTraP2, band interpolation and Boltzmann transport (5 atoms, 8 bands, 273 irreducible k-points): 27 s on 4 vCPUs (AMD EPYC).", "BoltzTraP2, band interpolation and search for valleys (5 atoms, 8 bands, 273 irreducible k-points): 20 s on 4 vCPUs (AMD EPYC).", "Together these used 64 vCPU-minutes."]}}